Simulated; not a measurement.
{"formula": "Al2MoO6", "space_group": "P4_2/mnm", "property": "point defect", "of": {"defect": "Nb on Mo's site"}, "method": {"name": "r²SCAN supercell at one k-point, searched from several starting structures in PBEsol, relaxed in VASP, given its energies by single points in our DFT code, corrected for its size, and set against HSE06's band edges", "program": "VASP 6.6.1 for the supercells' structures, with our DFT code for their energies, our DFT code for the band edges and the permittivity, and pydefect 0.10.1 for the correction", "known_error": "Twenty-four acceptors' levels were 0.26 eV from measured ones on average, and mostly too deep, and localised holes were up to 0.8 eV too deep; formation energies were 0.5 eV off for Schottky and Frenkel pairs, nearly all in halides, and a like calculation of neutral oxygen vacancies was 0.8 eV off. All those tests but the oxygen vacancies' had VASP's energies for the supercells, and not our DFT code's. The cells weren't relaxed again in our DFT code, which would usually change the energies only slightly. A capture's relaxation and emission peak are more sensitive to that."}, "notes": ["Charges from +1 to −1 were calculated, in a supercell of 90 atoms whose images lie 9.7 Å apart. There, at one mean-value k-point, away from Γ, VASP relaxed nine defect structures with PBEsol, and then, with r²SCAN, the best at each charge that the defect held. A relaxation stops, often at its first step in the second functional, once it is predicted to gain under 4 meV more in the first or 8 meV in the second, and that gain is counted. One that runs out of steps may have up to 50 meV left. The size correction (after Kumagai and Oba) uses a static permittivity of 25.", "Where Nb has a partly filled d or f shell, its levels are less sure, since r²SCAN misplaces such a shell.", "Only the nearest neighbours are listed, so longer bonds may be left out.", "The remaining notes are on the crystal's structure and ground state.", "The gap in r²SCAN is typically 20 to 30% too narrow, by our tests."], "caution": "Some of these results are doubtful; see the notes after them.", "structure": {"cell": {"a": 4.487, "c": 8.572}, "sites": [["Al", "4e", 0, 0, 0.336], ["Mo", "2a", 0, 0, 0], ["O", "4f", 0.305, 0.305, 0], ["O", "8j", 0.3019, 0.3019, 0.3338]], "relaxed_in": "r²SCAN", "starting_structure": "a calculated one from the Alexandria database"}, "values": {"host_band_gap_eV": 2.21, "stable_charges": null, "transition_levels": [{"charges": "0/-1", "above_valence_band_eV": null, "below_conduction_band_eV": null}], "formation_energy_with_fermi_level_at_valence_band_top_eV": {"0": 1.51, "-1": 1.92}, "formation_energy_with_fermi_level_in_mid_gap_eV": 0.82, "growth_for_these_energies": {"favours_the_defect": "most", "chemical_potentials_from_elements_at_0_K_eV": {"Nb": -7.53, "Mo": -5.14}, "in_equilibrium_with": ["the phases into which the crystal would decompose, in its place", "O₂ gas at 1000 K and 1 bar", "solid Al₂O₃ from the Materials Project", "solid Al₂Mo₃O₁₂ from the Materials Project", "solid AlNbO₄ from the Materials Project"]}, "unpaired_electrons": {"0": 1, "-1": 0}, "capture_of_a_carrier": {"charge_before": 0, "captures": "electron", "zero_phonon_line_eV": 1.79, "relaxation_energy_eV": 0.87, "mean_phonon_energy_meV": 61, "huang_rhys_factor": 14.3, "classical_barrier_to_nonradiative_capture_eV": 0.25, "emission_peak_if_radiative_eV": 0.93, "emission_width_at_300_K_eV": 0.6}}, "ground_state": {"method": "r²SCAN", "program": "our DFT code", "energy_above_hull_meV_per_atom": 60, "magnetic_order": "none"}, "notes_on_the_results": {"notes": ["Aligned by the mean electrostatic potential, HSE06's valence-band top lies 0.77 eV below r²SCAN's, and its conduction-band bottom 0.22 eV above r²SCAN's, whose gap is 1.22 eV with the supercell's settings. Unless it is said below, a deep level stays put while those edges move, so its depth changes by that edge's shift.", "The formation energies and levels are from single points in our DFT code with r²SCAN, at the same k-point, on the structures that VASP relaxed: the perfect cell's and the defect's at charges of +1 and −1, and also as the trapped hole distorts it. The elements' energies are our DFT code's too, as the chemical potentials are. The structures, the spins, the orbitals that decide which states count and the relaxation that follows a capture are VASP's. So are r²SCAN's own gap and band edges above, and the energy by which the perfect crystal traps a carrier, which therefore compares only roughly with the energies here.", "At the level (0/−1) the hole is localised on a single O (one with 2 Al and 1 Nb neighbours). Its energy is taken from the orbital that it empties, in the distorted cell with that orbital filled, since r²SCAN would spread it out, and moves with the valence-band top from r²SCAN to HSE06. It isn't known whether the defect can turn positive, since no starting structure put a second hole into the first one's distortion.", "At a charge of −1, it has 6 O at 1.99 Å, where Mo had 6 O at 1.90 to 1.94 Å. At a charge of 0 the defect has the localised hole. 66% of its orbital is on one O. The O's 2 bonds to Al, of 1.86 Å, lengthen by 0.04 Å, and its bond to Nb, of 1.99 Å, lengthens by 0.21 Å.", "These energies put the crystal 60 meV per atom above its competing phases of other formulas, so it is taken as level with them, which narrows the chemical potentials' range or fixes them.", "At a charge of 0 the defect can capture an electron from the conduction-band bottom, which frees 1.79 eV. The atoms then move, by 2.2 amu^½ Å in mass-weighted distance, and give 0.87 eV to phonons, so the emission peaks at 0.93 eV. Of that relaxation, 0.27 eV is the correction for the cell's size, mostly for the ions' polarisation beyond it. The motion and its forces are only those within the cell. By the forces that set off that motion, the phonons' mean energy is 61 meV, and so the Huang–Rhys factor is 14. That makes the band 0.54 eV wide at half its height in the cold, and 0.60 eV at 300 K. The two states' parabolas cross 0.25 eV up, which is the classical barrier to capture without light. Any error in HSE06's gap passes into these energies. Stiff modes rule the phonons' mean energy, so the Huang–Rhys factor is a lower bound. This isn't the light of a transition within Nb's own d or f shells, which wasn't calculated. The electron is taken from its band's edge, though by this method it first traps itself in this crystal, by 0.27 eV, which would lower the zero-phonon line by as much. In our tests in GaN, this method's emission peaks were 0.15 to 0.9 eV too low.", "By this method a hole also traps itself in the perfect crystal, by 0.21 eV, so no more than the rest of its depth binds it to the defect.", "O₂ is taken as no richer than at 1000 K and 1 bar, and all else is at 0 K. With the Fermi level less than 0.29 eV below the conduction-band bottom its energy is below zero, so it would form until it had pushed the Fermi level back. No growth is in equilibrium with so unstable a crystal. Its own atoms' chemical potentials are on average 0.06 eV higher than those that are used, and one element's may be many times that, which would shift the formation energies, but not the levels.", "With two or more holes, this defect may have a lower structure than the search found, since two O atoms can then bond, and not every pair was tried. So the values that this is likeliest to change aren't given, and the others are for the structures that were found."]}, "run_times": {"this_property": ["Our DFT code, r²SCAN single point, 5 runs: from 9 s (18 atoms, 75 k-points) to 42 s (90 atoms, 1 k-point, charged cell) on 4 vCPUs, summing to 2.6 min.", "Our DFT code, HSE06 single point (18 atoms, 108 k-points): 31 s on 16 vCPUs (AMD EPYC).", "Our DFT code, r²SCAN single point with band energies (18 atoms, 128 k-points, bands at 4 k-points): 13 s on 4 vCPUs (Intel Xeon Platinum 8375C).", "Our DFT code, r²SCAN DFPT Γ-point phonons, permittivity and Born charges with their ground state (18 atoms, 128 k-points, further k-points of its own for the field's response): 5 s on one H100 GPU.", "pydefect, finite-size charge corrections, 13 runs: 2 to 4 s each on 4 vCPUs, summing to 33 s.", "Our DFT code, r²SCAN single point with band energies (18 atoms, 128 k-points, bands at 15 k-points): 16 s on 4 vCPUs (Intel Xeon).", "Its runs, timed or not, include those on the perfect crystal, and any on an element, but not those behind its hull of competing phases."]}}